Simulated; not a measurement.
{"fragment": "SiFI2", "formula": "SiFI2", "face": "CoSi(100)", "about": "Part of a network of reactions for the thermal atomic layer deposition of CoSi on itself. The slab was cut from the crystal at rev-vdW-DF2's lattice (a = 4.419 Å), and is 7.5 Å thick, with its lowest 50% of atoms held and Co and Si outermost. In rev-vdW-DF2 it had the lowest surface energy, by only 1 to 3%, of 29 endings of 6 low-index faces that aren't polar, each in its smallest cell, at chemical potentials midway between those of the film's equilibria with its two neighbouring solids. In rev-vdW-DF2's tests of this slab with Cl, CO and an adatom, a finer k-mesh than the energies' moved an energy of adsorption by up to 0.008 eV (0.5%), a wider cell (where the site was the same) by 0.005 eV (0.3%), and more held layers by 0.01 eV (0.7%), where the percentages are of those energies' mean size. The clean slab has no moment in rev-vdW-DF2, but r²SCAN+rVV10 has a magnetic state that is 20 meV an atom lower, which isn't used.", "method": "Plane-wave PAW DFT. rev-vdW-DF2 made the structures and vibrations, from starts that learned potentials proposed, and r²SCAN+rVV10, optB88-vdW and RPBE are single points on those structures. optB88-vdW is close kin to rev-vdW-DF2, so their agreement shows little, and RPBE has no dispersion, so it binds large fragments too weakly. A star marks what is adsorbed. Each fragment is alone in its cell on a clean face, where a film that grows is crowded and rough. Energies are electronic, with no zero-point energy unless they say so. The slab is Co48Si48, with its lowest 48 atoms held, in a cell of 1.17 nm² by 25 Å, with a dipole correction. Its k-mesh is 2×2 shifted for structures and 3×3 for energies, which are extrapolated from a Gaussian smearing of 0.2 eV. Each energy had a search for lower electronic states. rev-vdW-DF2's also tested for a magnet, and the other methods have spin only where it found one. Free molecules and solids were relaxed in rev-vdW-DF2 too, in cells and meshes of their own, and each method has one cutoff for them and the slab. Atoms count as bonded within 1.22 times the sum of their covalent radii plus 0.1 Å, and hollows of different stacking aren't told apart. Wavenumbers are with the slab held still, so by the reduced mass the stretch of a bond to one of its atoms is too low, by up to about half where that atom is much the lighter.", "search": "The learned potential PET-MAD relaxed 112 starts, which were made by docking it at random sites. It then tried 64 changes to the lowest. Another learned potential relaxed 144 more starts. DFT relaxed 2 of the proposed structures.", "known_errors": ["Against 9 binding energies of H, O and small molecules on Ru, Rh and Ir, derived from measurements, the mean absolute error was 0.33 eV (29% of the mean size) in rev-vdW-DF2, 0.49 (43%) in r²SCAN+rVV10, 0.33 (29%) in optB88-vdW and 0.29 (25%) in RPBE. In rev-vdW-DF2, all of them were too strong. RPBE's error is mostly that of NH₃ and two alkanes, which it binds too weakly or not at all. In rev-vdW-DF2, 7 differences between them of over 0.2 eV (0.61 on average) were 25% off, and 100% had the right sign. So rev-vdW-DF2 missed our pass mark (0.2 eV and 25%, with differences under 50% off and 85% right in sign). Trends between faces are barely tested. No measured case had a halogen, a precursor or a large ligand, or was on Mo or a compound.", "A random 75 early fragments were searched again, about three times as hard and from another seed. In rev-vdW-DF2 that found a state over 0.1 eV lower (3% of a mean formation energy) in 6 of them, by at most 0.8 eV. The larger ones among them had had about 50 to 65 starts on PET-MAD, where later ones have 112."], "first_starts_that_became_something_else_on_PET-MAD": {"SiFI* + I*": 50}, "formation_energy_eV": {"reaction": "HF(g) + SiH4(g) + 2 HI(g) → SiFI2* + 3.5 H2(g)", "rev-vdW-DF2": -4.98, "r²SCAN+rVV10": -5.2, "optB88-vdW": -5.01, "RPBE": -3.54, "range": "1.66 eV, 35% of their mean size (0.22 eV without RPBE)", "signs": "agree"}, "in_rev-vdW-DF2": {"bonded": "Si to 1 Co; I to 1 Co (×2)", "bonds_to_the_slab_Å": {"Si2–Co(s)": [2.18], "I3–Co(s)": [2.65], "I4–Co(s)": [2.61]}, "own_bonds_Å": {"F1–Si2": 1.62, "Si2–I3": 2.79, "Si2–I4": 2.81}, "bader_charge_e": -0.11, "bader_charges_e": {"F1": -0.86, "Si2": 1.32, "I3": -0.28, "I4": -0.28}, "work_function_eV": {"clean": 4.79, "with_it": 5.02}, "d_band_centre_of_the_bonded_atoms_when_clean_eV": -1.05, "largest_move_of_a_slab_atom_Å": 0.16, "wavenumbers_cm-1": "33 41 61 68 97 103 123 130 165 218 300 812", "structure_Å": "F1 0.00 0.00 3.46; Si2 0.66 0.05 1.98; I3 2.31 2.23 2.51; I4 2.46 -2.05 2.50; Co(s) -0.31 0.05 0.03; Co(s) 2.67 3.11 0.04; Co(s) 2.67 -3.01 0.08"}, "doubts": ["Some of these results are doubtful; see the notes after them."], "notes_on_the_results": {"doubts": ["In DFT 1 of its 2 starts didn't stay whole, and the lowest of those became SiFI* + I*, so this minimum may be a high and short-lived one, whose energy is no guide to how strongly the face binds it."]}, "run_times": ["a search for a fragment's poses with the learned potential PET-MAD (100 atoms): 578 s on 16 vCPUs (Intel Xeon).", "relaxations with a learned potential, and not DFT (100 atoms): 20 s on one shared H100.", "rev-vdW-DF2 relaxation of a slab, 3 runs (96 to 100 atoms): 26 to 408 s each on 16 vCPUs (AMD EPYC, Intel Xeon).", "rev-vdW-DF2 single point on a slab, with a search for lower electronic states, 3 runs (96 to 100 atoms): 18 to 388 s each on 16 vCPUs (AMD EPYC).", "r²SCAN+rVV10 single point on a slab, with a search for lower electronic states, 2 runs (96 to 100 atoms): 173 to 270 s each on 16 vCPUs (AMD EPYC, Intel Xeon).", "optB88-vdW single point on a slab, with a search for lower electronic states, 2 runs (96 to 100 atoms): 42 to 85 s each on 16 vCPUs (AMD EPYC, Intel Xeon).", "RPBE single point on a slab, with a search for lower electronic states, 2 runs (96 to 100 atoms): 36 to 39 s each on 16 vCPUs (AMD EPYC).", "rev-vdW-DF2 force constants of an adsorbate by finite differences in the DFT code (100 atoms): 455 s on 16 vCPUs (Intel Xeon)."]}